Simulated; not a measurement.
{"formula": "Zr2Ni", "space_group": "Pnma", "property": "Bader charges", "method": {"name": "r²SCAN, with Bader's analysis of the density", "program": "our DFT code", "known_error": "In our tests on over 100 crystals, our DFT code's and VASP's mean charges of an element differed by 0.01 e in the median, and by about 0.3 e at most, in perchlorates, where our DFT code's match a calculation with all the electrons."}, "notes": ["A Bader charge is not an oxidation state: in a salt it's usually smaller, and in an alloy it also counts how the atoms share the space.", "Our own script averages the atoms' charges, and gives any maximum of the density on a bond between two like atoms of a non-metal or metalloid to those atoms.", "Electrons between the atoms, as in an electride, count as an atom's unless the density has a maximum there."], "structure": {"cell": {"a": 6.979, "b": 4.423, "c": 7.394}, "sites": [["Zr", "4c", 0.0295, 0.25, 0.1625], ["Zr", "4c", 0.1466, 0.25, 0.5912], ["Ni", "4c", 0.2782, 0.25, 0.9117]], "relaxed_in": "r²SCAN", "starting_structure": "a calculated one from the Alexandria database"}, "values": {"mean_charges_e": {"Zr": 1.11, "Ni": -2.22}, "mean_basin_volumes_Å3": {"Zr": 17.0, "Ni": 23.1}}, "ground_state": {"method": "r²SCAN", "program": "our DFT code", "energy_above_hull_meV_per_atom": 34, "magnetic_order": "none"}, "notes_on_the_results": {"notes": ["The remaining notes are on the crystal's structure and ground state.", "The crystal lies 34 meV per atom above another structure of this formula, a measured one (COD 1539772) in space group I4/mcm."]}, "run_times": {"this_property": ["Our DFT code, r²SCAN single point with Bader charges (12 atoms, 400 k-points): 22 s on 16 vCPUs (Intel Xeon)."]}}